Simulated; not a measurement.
{"formula": "K4Nb6O17", "space_group": "Pnma", "property": "a calculation that gave no result", "of": "the optical frequencies, with the atoms that move in each", "method": {"name": "lattice dynamics at Γ, starting from the crystal as relaxed in PBE0", "program": "our DFT code", "in_general": "The harmonic frequencies at the zone centre of the primitive cell are calculated in the ground state's own method and magnetic order, for a metal or an insulator. They leave out the longitudinal shift, anharmonicity and the rest of the zone, so they can't show that a crystal is stable. Against 15 or more crystals' measurements, r²SCAN's and HSE06's highest frequency was typically 2 or 3% off, more if soft. Our DFT code gives the force constants, or VASP the forces on displaced atoms, from which our own scripts take them. The scripts impose the crystal's symmetry and the acoustic sum rule, and find the modes."}, "notes": ["Its times may leave out other runs that it had begun."], "structure": {"cell": {"a": 33.378, "b": 7.804, "c": 6.486}, "sites": [["K", "4c", 0.0183, 0.25, 0.2269], ["K", "4c", 0.0821, 0.25, 0.665], ["K", "4c", 0.218, 0.25, 0.3329], ["K", "4c", 0.2814, 0.25, 0.8344], ["Nb", "4c", 0.4051, 0.25, 0.3511], ["Nb", "4c", 0.4503, 0.25, 0.8073], ["Nb", "8d", 0.1258, 0.0074, 0.2269], ["Nb", "8d", 0.1737, 0.0029, 0.7825], ["O", "4c", 0.0017, 0.25, 0.6353], ["O", "4c", 0.1198, 0.25, 0.2043], ["O", "4c", 0.1682, 0.25, 0.7639], ["O", "4c", 0.3432, 0.25, 0.2741], ["O", "4c", 0.381, 0.25, 0.687], ["O", "4c", 0.429, 0.25, 0.1], ["O", "4c", 0.4538, 0.25, 0.5041], ["O", "8d", 0.0687, 0.512, 0.2989], ["O", "8d", 0.1087, 0.5132, 0.9018], ["O", "8d", 0.1486, 0.0023, 0.4842], ["O", "8d", 0.1782, 0.501, 0.0802], ["O", "8d", 0.2238, 0.5232, 0.7024]], "relaxed_in": "PBE0", "starting_structure": "a measured one from the Crystallography Open Database"}, "notes_on_the_results": {"notes": ["It was stopped before it finished."]}, "run_times": {"this_calculation": ["Our DFT code, PBE0 DFPT Γ-point phonons with their ground state, unfinished (108 atoms, 9 k-points): 17 h on 32 vCPUs (Intel Xeon)."]}}